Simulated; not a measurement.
{"formula": "K2Hg(CN)4", "space_group": "Fd-3m", "property": "relaxed structure and ground state", "method": {"name": "HSEsol", "program": "dft", "in_general": "The crystal is relaxed with density functional theory in a plane-wave PAW code, using HSEsol, a hybrid of PBEsol with a quarter of exact exchange at short range, with spin. DFT starts from a learned potential's guess (PET-MAD or PET-OMat) where that lies near the starting structure, and from the starting structure too where the guess goes far. A few collinear magnetic orders are tried wherever a moment survives, and the relaxation keeps the starting symmetry unless such an order lowers it. All this is at 0 K, for perfectly ordered crystals, without zero-point energy, spin–orbit coupling, a Hubbard U or long-range dispersion forces. Here r²SCAN relaxes each crystal first and searches its magnetic orders. HSEsol then relaxes it again on a coarser k-mesh, and its energy is corrected to the usual mesh by the change that r²SCAN shows between the two. In HSE06, where we tested it, that leaves an error of about 2 meV per atom in an insulator, and up to 20 in a metal. Where both functionals give a crystal no moments and a gap of over 0.15 eV, and r²SCAN shows that the coarser mesh displaces its structure, that is corrected in the same way.", "caveats": ["HSEsol keeps HSE06's screening length, which HSE06's authors chose partly by its agreement with 13 solids' measured band gaps, and this crystal may have been among them."]}, "values": {"volume_Å3_per_atom": 23.66, "density_g_per_cm3": 2.44, "formation_energy_eV_per_atom": 0.061, "band_gap_eV": 7.47, "least_direct_gap_eV": 7.56, "magnetic_order": "none"}, "structure": {"origin_choice": 2, "cell": {"a": 12.77}, "sites": [["K", "16c", 0, 0, 0], ["Hg", "8b", 0.375, 0.375, 0.375], ["C", "32e", 0.277, 0.277, 0.277], ["N", "32e", 0.2247, 0.2247, 0.2247]], "relaxed_in": "HSEsol", "starting_structure": "a calculated one from the Materials Project", "before_relaxation": {"space_group": "Fd-3m", "origin_choice": 2, "cell": {"a": 13.026}, "sites": [["K", "16c", 0, 0, 0], ["Hg", "8b", 0.375, 0.375, 0.375], ["C", "32e", 0.2771, 0.2771, 0.2771], ["N", "32e", 0.2251, 0.2251, 0.2251]]}}, "notes_on_the_results": {"notes": ["Relaxed K₂Hg(CN)₄: space group Fd-3m, 22 atoms in the primitive cell, 23.66 Å³ per atom, 2.44 g/cm³", "Neighbours: K has 6 N at 2.91 Å [KN₆ octahedron, angles 77 to 103°]. Hg has 4 C at 2.17 Å [HgC₄ tetrahedron]. C has 1 N at 1.16 Å and 1 Hg at 2.17 Å (N–C–Hg 180°). N has 1 C at 1.16 Å and 3 K at 2.91 Å.", "Formation energy: 0.061 eV per atom, from bcc K (space group Im-3m), solid Hg (space group R-3m), graphite (space group P6_3/mmc) and N₂ molecules.", "Magnetism: no moments.", "r²SCAN had relaxed the crystal to 23.95 Å³ per atom.", "Band gap (HSEsol): 7.47 eV, indirect, from X to Γ. The least direct gap is 7.56 eV, at X. On this structure r²SCAN's gap is 6.37 eV, and its least direct gap is 6.44 eV."]}, "run_times": {"this_calculation": ["The learned potential PET-MAD, first guess at the structure, which DFT may not use (22 atoms): 12 s on 4 vCPUs (Intel Xeon).", "r²SCAN single point, 4 runs (22 atoms): from 5 s (2×2×2 k-mesh) to 12 s (16 k-points, spin-polarised) on 4 vCPUs (AMD EPYC), summing to 32 s.", "r²SCAN relaxation (22 atoms, 16 k-points, 4 steps): 10 s on 4 vCPUs (AMD EPYC).", "HSEsol relaxation (22 atoms, 2×2×2 k-mesh, 3 steps): 87 s on 16 vCPUs (Intel Xeon).", "r²SCAN single point with band energies (22 atoms, 16 k-points, bands at 22 k-points): 9 s on 16 vCPUs (Intel Xeon).", "r²SCAN single point with band energies, 2 runs (22 atoms, 16 k-points): 10 s (bands at 17 k-points) and 12 s (bands at 18 k-points) on 4 vCPUs (AMD EPYC).", "HSEsol single point (22 atoms, 2×2×2 k-mesh): 19 s on 16 vCPUs (AMD EPYC).", "Together these used 36 vCPU-minutes."]}}